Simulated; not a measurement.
{"formula": "La3Rh4Ga4", "space_group": "I-43m", "property": "electric field gradients and quadrupole couplings", "method": {"name": "r²SCAN", "program": "dft", "known_error": "In our tests on 74 crystals, 83 quadrupole couplings of various elements lay typically 10% from the measured ones, and within 25% four times in five, though small ones can be far off."}, "notes": ["The gradients are for atoms at rest. Vzz is the tensor's principal value of largest size. A coupling is the size of eQVzz/h, for the isotope's tabulated quadrupole moment Q (Stone, IAEA, INDC(NDS)-0833, 2021)."], "caution": "Some of these results are doubtful; see the notes after them.", "values": {"sites": {"La": {"Vzz_1e21_V_per_m2": -23.1, "asymmetry": 0.0, "isotope": "139La", "quadrupole_coupling_size_MHz": 115, "highest_NQR_line_MHz": 24.6}, "Rh": {"Vzz_1e21_V_per_m2": -2.13, "asymmetry": 0.0}, "Ga": {"Vzz_1e21_V_per_m2": -9.25, "asymmetry": 0.0, "Vzz_axis": "along ⟨111⟩ (towards a neighbouring Rh)", "isotope": "69Ga", "quadrupole_coupling_size_MHz": 38.2, "highest_NQR_line_MHz": 19.1}}}, "structure": {"cell": {"a": 7.694}, "sites": [["La", "6b", 0, 0.5, 0.5], ["Rh", "8c", 0.129, 0.129, 0.129], ["Ga", "8c", 0.3088, 0.3088, 0.3088]], "relaxed_in": "r²SCAN", "starting_structure": "a calculated one from the Alexandria database"}, "ground_state": {"method": "r²SCAN", "program": "dft", "energy_above_hull_meV_per_atom": 46, "magnetic_order": "none"}, "notes_on_the_results": {"notes": ["Among the atoms of Ga, Vzz lies along 4 different directions.", "By Löwdin's projections, Ga's p orbital along the axis of Vzz holds 0.81 electrons, and the two across it 0.72 each on average. These counts move charge from anions to cations, so they compare only between sites with like neighbours, and to about 0.03 electron. In our tests an imbalance of under 0.2 electron followed the gradient poorly.", "At La and Rh, a coarser mesh of k-points may change the gradient by up to a quarter, or by 0.04 × 10²¹ V/m² where it is small."]}, "run_times": {"this_property": ["r²SCAN single point with electric field gradients, 2 runs (11 atoms): 25 s (8×8×8 k-mesh) and 44 s (10×10×10 k-mesh) on 4 vCPUs.", "r²SCAN single point (11 atoms, 8×8×8 k-mesh): 46 s on 4 vCPUs (Intel Xeon).", "Together these used 7.7 vCPU-minutes."]}}